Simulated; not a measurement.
{"formula": "Sr4Sb2O", "space_group": "I4/mmm", "property": "band gap under pressure", "method": {"name": "r²SCAN+rVV10, from cells of slightly less and more volume with the shape and atoms relaxed, at 0 K", "program": "dft", "known_error": "In our tests of r²SCAN on nine mostly stiff crystals without moments, the gap's dE/d ln V was on average 1.0 eV from the measured one and its dE/dP 7 meV per GPa, though a soft crystal's error per GPa can be many times that."}, "notes": ["The slopes leave out spin–orbit coupling, which can change them.", "The remaining notes are on the crystal's structure and ground state.", "The gap in r²SCAN+rVV10 is typically 20 to 30% too narrow, by our tests.", "With spin–orbit coupling a gap in r²SCAN+rVV10 is usually too narrow, so it needn't be nearer the real one than the gap without."], "values": {"gap_slope_with_pressure_meV_per_GPa": null, "gap_slope_with_log_volume_eV": null, "least_direct_gap_slope_with_log_volume_eV": null, "hydrostatic_bulk_modulus_GPa": null}, "structure": {"cell": {"a": 4.957, "c": 17.214}, "sites": [["Sr", "4c", 0, 0.5, 0], ["Sr", "4e", 0, 0, 0.1682], ["Sb", "4e", 0, 0, 0.362], ["O", "2a", 0, 0, 0]], "relaxed_in": "r²SCAN+rVV10", "starting_structure": "a guess, made by putting other elements into another crystal's structure, and relaxing or resizing it with learned potentials"}, "ground_state": {"method": "r²SCAN+rVV10", "program": "dft", "energy_above_hull_meV_per_atom": 0, "band_gap_eV": 1.29, "band_gap_with_spin_orbit_eV": 1.12, "magnetic_order": "none"}, "notes_on_the_results": {"notes": ["Under pressure the cell's shape doesn't follow smoothly, so the numbers that follow may be far off, and don't count as results. With 2% less and more volume (steps of 0.02 in ln V), and the shape and atoms relaxed, the pressure changes by +0.97 and −0.83 GPa, which is a bulk modulus of 45.1 GPa. Each 1% of volume changes a by 0.30% and c by 0.40%. The r²SCAN+rVV10 gap changes by −34 meV when squeezed and by +37 meV when stretched, so dE/d ln V is 1.77 eV and dE/dP is −39.3 meV per GPa. The least direct gap changes by −33 meV when squeezed and by +31 meV when stretched, so its dE/d ln V is 1.59 eV and its dE/dP is −35.2 meV per GPa.", "The remaining notes are on the crystal's structure and ground state.", "The crystal's relaxation began in space group I4mm with 7 atoms in the primitive cell, and ended within 0.03 Å of the higher symmetry of space group I4/mmm."]}, "run_times": {"this_property": ["r²SCAN+rVV10 relaxation in a fixed cell, 7 runs (7 atoms, 243 k-points): from 7 s (1 step) to 28 s (7 steps) on 16 vCPUs (AMD EPYC), summing to 1.9 min.", "r²SCAN+rVV10 single point with band energies, 3 runs (7 atoms, 75 k-points, bands at 30 k-points): 12 to 13 s each on 4 vCPUs (AMD EPYC), summing to 37 s.", "Together these used 32 vCPU-minutes."]}}